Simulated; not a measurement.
{"film": "amorphous InGaZnO₄ of low density (4.75 g/cm³)", "defect": "one H in an oxygen vacancy", "series": "Single H atoms in oxygen vacancies in amorphous InGaZnO₄ of low density (4.75 g/cm³), from site to site", "method": "Plane-wave PAW DFT in our DFT code, at the one k-point (¼, ¼, ¼) and at the film's own fixed lattice. r²SCAN found the structures, with the middle of a smooth cutoff at 330 eV in the searches and then at 540 eV. HSE06, DD-PBE0 and HISS are single points at those structures, at 510 eV. DD-PBE0 has 1/ε∞ = 0.337 of exact exchange, by the film's calculated ε∞, and HISS is a double range-separated hybrid. An even number of electrons was relaxed without spin, and then tested for a lower magnetic state in r²SCAN, but in the hybrids only at saddles with a narrow gap. \"HSE06, relaxed\" is no single point, but has each structure converged again in HSE06. At each charge DFT relaxed starting structures about the site, and for a full shell that stayed there a learned potential proposed more. The lowest form at the site was taken, which needn't be the lowest in the cell. Where hops were searched, it then settled, step by step, into any lower minimum that it reaches with its electrons kept, either over less than 0.2 eV or, if that minimum is no hop away, by a way no higher than its lowest hop. Values are for the settled form unless they say otherwise. Only forms with the H on metal were searched, and a hydroxyl beside trapped electrons may lie lower. Further electrons count as the defect's if a metal within 4.2 Å of the H has a good share of them, so their trap may be a new bond beside it. Some starts at −1 moved metals or an O by 1 to 3 Å to make room for one, and how fast such a form arises is unknown. The learned potential followed up only the first round of those starts, and only where that gave a new or lower form. A formation energy has the Fermi level at the conduction edge, counts O from ½O₂ and H from ½H₂ at rest, and has Kumagai and Oba's correction for a charge's images. A level (q/q′) is the Fermi level at which those charges tie. Levels are counted from the same method's conduction edge in the perfect cell, with its atoms at rest, so a negative one is in the gap and a positive one in the band. That edge is at Γ, from a 2×2×2 mesh. Electrons that spread over more than a quarter of the atoms are the band's, and give no value. Atoms' shares and charges, lengths and harmonic wavenumbers are r²SCAN's. A free energy adds the ideal gas and three modes for each atom that comes or goes, and no other change in the film's vibrations or edges. To see whether the glass itself had relaxed, each full shell's form was undone, with any missing O put back in the best of up to 25 holes. A form one hop away wasn't, and may include such a gain. It's the end of one of the lowest few hops, and others may end lower. In, Ga and Zn count as bonded to O within 2.65, 2.35 and 2.5 Å, and to H within 2.45, 2.2 and 2.25. A bond to O is broken or made if it passes that by 0.15 Å on both sides. Coordinates are in Å from the O, the vacant site, the H or the middle of two H.", "film's_making": "The film is modelled by 8 cubic, periodic and stoichiometric cells of 168 atoms, with no surface and no hydrogen of their own. A learned potential cooled each from a melt, at 10 K/ps from 1,900 to 700 K, in a swollen box that it then released, which left it less dense, with wider voids. r²SCAN relaxed the cells to zero pressure, though a cube keeps a shear stress of about 1 GPa, and aged them: it put a vacancy (neutral, and +2) or a proton at each O, or a hydride beside each metal atom, relaxed, undid that and relaxed again, and kept any form that was over 0.04 eV lower with no O–O or metal–metal bond. A wider search can still find lower ones. A sputtered or ALD film isn't made so, and its structure may differ.", "known_errors": "At 34 sites r²SCAN's search was repeated with twice the effort and another seed. Of their 60 forms, 49 kept their energy within 0.05 eV. Seven came out lower, by up to 0.4 eV (about 30% of r²SCAN's gap), and four higher, by up to 0.75. Forms in five compositions were relaxed again in cells eight times as large, in r²SCAN at the lower cutoff and with no new search. Some bare vacancies then gave their electrons to the band, and fell by 0.4 to 1.5 eV (30% of r²SCAN's gap or more), so the small cell can hold forms that a film wouldn't. They were all three neutral ones whose filled level lay within 0.3 eV of the conduction edge, three of 13 from there to 0.7, and seven of nine at +1 within 0.6, but none of 13 deeper forms. With electrons kept at the defect, 39 levels moved by 0.05 eV (root mean square; 4% of that gap), and 81 formation energies by 0.06, but 20 others, in which more than five atoms move over 0.5 Å, by 0.18 (15%). At the same structures, 16 r²SCAN levels differed in VASP by 0.04 eV, and 40 formation energies by 0.07 (root mean squares; 3 and 5% of the gap). From each method's conduction edge, 29 levels lay on average 0.57 eV higher in r²SCAN than in the RPA with G₀W₀'s edge, and 0.40 higher in HSE06 (19 and 14% of G₀W₀'s gap). DD-PBE0's and HISS's differed from the RPA's by 2 and 5% of it (root mean squares), though their gaps are 17% wider. Those tests were made before starts that rearrange the film were added at −1. With about twice the starts, that form's energy then stayed within 0.05 eV at 11 of 16 sites, fell at two, by up to 0.7 eV (about half of r²SCAN's gap), and rose at three, by up to 0.5. In cells eight times as large, 20 forms with two electrons trapped beside one H were relaxed again too. Five of the nine whose filled level lay over r²SCAN's conduction edge or within 0.3 eV of it gave them to the band, but none of 11 deeper ones. With their electrons kept, their levels moved by 0.05 eV (root mean square; 3% of r²SCAN's gap). ", "lab_check": "We found no measured thermodynamic level or formation energy of this defect in an amorphous film, so those and their trends with composition are unchecked. In crystalline ZnO, r²SCAN makes H on an O site a shallow donor, as is observed. Five of hydrogen's harmonic wavenumbers in crystalline ZnO and In₂O₃ were 5.3% from measured ones in r²SCAN (root mean square, with the stretches' anharmonicity taken out), which just misses our bar of 5%. This defect's two were 8% low and 5% high. HSE06's gap of amorphous InGaZnO₄ is 21% under measured ones, and DD-PBE0's and HISS's are 8 to 9% over.", "cell": {"atoms": "In24 Ga24 Zn24 O96", "side_Å": 13.98, "film's_density_g/cm³": 4.75}, "site": "cell 8, site 141 (In2Ga), an O that was chosen at random, apart from its cell's others", "that_O_in_the_perfect_film": {"its_metals_(and_how_many_O_each_has)": "Ga at 1.83 Å (4 O), In at 2.10 Å (5 O), In at 2.21 Å (6 O)", "Bader_charge_e": -1.32, "electron's_potential_energy_over_the_mean_at_O_eV": 0.06, "atoms_within_3.5_Å_xyz": "O 0.00 0.00 0.00; Ga -1.25 0.61 1.18; In -0.64 -0.11 -1.99; In 1.87 -0.98 0.63; O -1.73 -0.90 2.20; O 1.47 -0.10 2.58; O 1.23 0.06 -2.77; O -2.72 1.35 0.40; O -0.70 2.03 2.23; O 3.04 0.44 -0.39; O 0.92 -2.62 1.58; Zn 1.19 1.83 2.40; O -1.41 1.93 -2.34; O -2.69 -0.38 -1.98; O -0.18 -2.18 -2.57; O 2.35 -2.26 -1.00"}, "cell's_gap_eV": {"r²SCAN": 1.48, "HSE06": 2.58, "DD-PBE0": 4.12, "HISS": 3.45, "HSE06, relaxed": 2.63}, "calculated_static_permittivity_in_the_correction": 8.0, "charges": [{"charge": "+1", "starting_structures": "24", "hydrogen_is": "H on metal", "hydrogen": [{"nearest_O_Å": 2.789, "its_metals": "Ga at 1.63 Å (3 O), In at 2.15 Å (4 O)", "Bader_charge_e": -0.47}], "from_the_chosen_site_Å": 0.38, "film's_change": {"furthest_move": "In by 0.52 Å", "move_over_0.5_Å": "1 In"}, "atoms_within_3.5_Å_xyz": "H 0.00 0.00 0.00; Ga -1.01 0.45 1.20; In -0.42 -0.36 -2.08; O -1.40 -1.12 2.14; O -2.49 1.20 0.46; O 1.53 -0.24 -2.42; O -0.40 1.82 2.26; O -1.15 1.67 -2.31; In 2.59 -1.40 0.98; O -2.43 -0.61 -1.86; O 1.76 -0.32 2.62; Ga -2.71 1.22 -1.39; Zn 1.47 1.61 2.49; O 3.34 0.16 -0.22; O 0.09 -2.42 -2.38", "H's_wavenumbers_cm⁻¹": [1645, 785, 629], "formation_energy_eV": {"r²SCAN": 3.6, "HSE06": 3.65, "DD-PBE0": 4.32, "HISS": 4.2, "HSE06, relaxed": 3.69}, "of_which_the_images'_correction_in_r²SCAN_eV": 0.16, "to_add_for_a_free_energy_eV": {"for its O, against 0.2 bar of O₂": {"100 °C": -0.39}, "for its H, against 0.05 bar of H₂": {"100 °C": 0.3, "250 °C": 0.42}, "note": "Those two gases can't be in equilibrium together. In H₂, water sets a far lower potential for O, which wasn't calculated."}}, {"charge": "0", "starting_structures": "11, of which 4 gave electrons to the conduction band", "hydrogen_is": "H on metal", "hydrogen": [{"nearest_O_Å": 2.703, "its_metals": "Ga at 1.56 Å (3 O)", "Bader_charge_e": -0.39}], "trapped_electrons": {"of_the_highest_filled_level": "In with 4 O has 53% (and gains 0.57 e)"}, "from_the_chosen_site_Å": 0.3, "film's_change": {"furthest_move": "In by 1.30 Å", "move_over_0.5_Å": "1 In"}, "trapped_electrons'_Kohn–Sham_level_eV": {"r²SCAN": -0.5, "HSE06": -1.01, "DD-PBE0": -2.32, "HISS": -1.5, "HSE06, relaxed": -1.04}, "formation_energy_eV": {"r²SCAN": 3.67, "HSE06": 3.55, "DD-PBE0": 3.66, "HISS": 3.87, "HSE06, relaxed": 3.55}}, {"charge": "−1", "starting_structures": "64, of which 25 gave electrons to the conduction band, 5 trapped their charge elsewhere in the film and 8 went to another place or bonding", "hydrogen_is": "H on metal", "hydrogen": [{"nearest_O_Å": 2.694, "its_metals": "Ga at 1.55 Å (3 O)", "Bader_charge_e": -0.39}], "trapped_electrons": {"of_the_highest_filled_level": "In with 4 O has 51% (and gains 1.03 e)"}, "from_the_chosen_site_Å": 0.32, "film's_change": {"furthest_move": "In by 1.63 Å", "move_over_0.5_Å": "1 In and 1 O"}, "atoms_within_3.5_Å_xyz": "H 0.00 0.00 0.00; Ga -1.22 0.36 0.89; In 2.17 -1.41 0.74; O 0.91 -0.12 -2.53; O -0.77 1.75 2.07; O -1.74 -1.17 1.91; O 1.44 -0.36 2.45; O -2.76 1.03 0.19; Zn 1.11 1.56 2.26; O 3.01 0.08 -0.49; O 0.93 -2.91 1.54; Ga 1.38 -1.89 -2.53; In -0.11 -1.82 2.98", "H's_wavenumbers_cm⁻¹": [1921, 629, 604], "trapped_electrons'_Kohn–Sham_level_eV": {"r²SCAN": 0.21, "HSE06": -0.11, "DD-PBE0": -1.22, "HISS": -0.35, "HSE06, relaxed": -0.42}, "formation_energy_eV": {"r²SCAN": 4.08, "HSE06": 3.78, "DD-PBE0": 3.41, "HISS": 4.0, "HSE06, relaxed": 3.72}, "of_which_the_images'_correction_in_r²SCAN_eV": 0.15, "to_add_for_a_free_energy_eV": {"for its O, against 0.2 bar of O₂": {"100 °C": -0.39}, "for its H, against 0.05 bar of H₂": {"100 °C": 0.31}, "note": "Those two gases can't be in equilibrium together. In H₂, water sets a far lower potential for O, which wasn't calculated."}}], "level_(+1/−1)_from_the_conduction_edge_eV": {"r²SCAN": 0.24, "HSE06": 0.06, "DD-PBE0": -0.45, "HISS": -0.1, "HSE06, relaxed": 0.02}, "stable_charge_at_the_conduction_edge,_before_any_hop": {"r²SCAN": "+1", "HSE06": "0", "DD-PBE0": "−1", "HISS": "0", "HSE06, relaxed": "0"}, "those_methods_agree_on_it": false, "formation_energy_of_this_site's_vacancy_with_no_H,_before_any_settling_elsewhere,_by_charge_eV": {"+2": {"r²SCAN": 4.48, "HSE06": 4.65, "DD-PBE0": 6.02, "HISS": 5.68, "HSE06, relaxed": 4.7}, "0": {"r²SCAN": 3.22, "HSE06": 3.1, "DD-PBE0": 3.35, "HISS": 3.73, "HSE06, relaxed": 3.1}}, "energy_of_filling_it_from_H₂,_for_each_H,_with_electrons_at_the_conduction_edge_eV": {"from charge 0 to +1": {"r²SCAN": 0.38, "HSE06": 0.55, "DD-PBE0": 0.97, "HISS": 0.47, "HSE06, relaxed": 0.59}, "from charge +2 to +1": {"r²SCAN": -0.88, "HSE06": -1.0, "DD-PBE0": -1.7, "HISS": -1.48, "HSE06, relaxed": -1.01}}, "notes": ["At charge 0, in r²SCAN, the highest filled level lies over the conduction edge or within 0.6 eV of it, so in a larger cell the band may take its electrons.", "At charge −1, in r²SCAN and HSE06, the highest filled level lies over the conduction edge or within 0.3 eV of it, so in a larger cell the band may take its electrons."], "note_on_the_runs": "A run of rough relaxations has up to four, with the time of all and the steps of the longest.", "run_times": ["rough r²SCAN relaxations of a search, in our DFT code, 12 runs (168 atoms): 61 to 477 s each on 8 vCPUs (AMD EPYC).", "relaxations with a learned potential, and not DFT, 2 runs (168 atoms): 7 s each on one shared H100.", "rough r²SCAN relaxations of a search, in our DFT code, 27 runs (168 atoms): 219 to 1,892 s each on 4 vCPUs (AMD EPYC, Intel Xeon).", "r²SCAN relaxation and single point, in our DFT code, 4 runs (168 atoms): 262 to 803 s each on 8 vCPUs (AMD EPYC, Intel Xeon).", "single points in HSE06, DD-PBE0, HISS, with the search for lower states, in our DFT code, 2 runs (168 atoms): 42 to 52 s each on one H200.", "HSE06 relaxation and single point, in our DFT code, 2 runs (168 atoms): 21 to 23 s each on one H200.", "r²SCAN force constants by finite differences, in our DFT code, 3 runs (168 atoms): 292 to 375 s each on 8 vCPUs (AMD EPYC, Intel Xeon).", "single points in HSE06, DD-PBE0, HISS, with the search for lower states, in our DFT code, 2 runs (168 atoms): 47 to 91 s each on one H100.", "HSE06 relaxation and single point, in our DFT code, 2 runs (168 atoms): 25 to 44 s each on one H100.", "the molecule O₂ in each method, in our DFT code (2 atoms): 75 s on one H200.", "the molecule H₂ in each method, in our DFT code (2 atoms): 55 s on one H200.", "single points in r²SCAN, HSE06, DD-PBE0, HISS, with the search for lower states, in our DFT code (168 atoms): 151 s on one H200.", "single points in HSE06, with the search for lower states, in our DFT code (168 atoms): 49 s on one H200."]}